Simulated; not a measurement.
{"formula": "Na2BaNb2O7", "space_group": "Imm2", "property": "effective masses", "method": {"name": "r²SCAN without spin–orbit coupling or phonons, as the bare bands' conductivity masses, averaged over each edge's carriers at 300 K", "program": "The DFT code and BoltzTraP2 26.3.1", "known_error": "We have no test on bands as narrow as its holes', whose masses depend strongly on the functional, and whose real carriers often hop as small polarons, while in our tests the electrons' masses of 12 semiconductors were 8% off HSE06's."}, "notes": ["A carrier's mass is the harmonic mean over directions.", "The distance to the next band is the least at one k-point, among the states within 0.1 eV of the edge.", "Values are capped at 50 mₑ. A heavier mass is only rough, and the interpolation's noise can make it far too light.", "Coordinates of k are in the reciprocal axes of the conventional cell.", "The remaining notes are on the crystal's structure and ground state.", "The gap in r²SCAN is typically 20 to 30% too narrow, by our tests."], "structure": {"cell": {"a": 4.004, "b": 19.304, "c": 4.231}, "sites": [["Na", "4d", 0, 0.2591, 0], ["Ba", "2a", 0, 0, 0.4724], ["Nb", "4d", 0, 0.3914, 0.4549], ["O", "2b", 0, 0.5, 0.5113], ["O", "4d", 0, 0.0997, -0.0009], ["O", "4d", 0, 0.296, 0.5035], ["O", "4d", 0, 0.3967, 0.0141]], "relaxed_in": "r²SCAN", "starting_structure": "a calculated one from the Alexandria database"}, "values": {"electron_mass_mₑ": 1.2, "electron_masses_by_direction_mₑ": {"along c": 0.59, "along a": 1.3, "along b": "over 50"}, "electron_density_of_states_mass_mₑ": 2.6, "effective_density_of_conduction_states_at_300_K_per_cm3": 1e+20, "conduction_bottom_at": "zone-boundary point k = (0, 1, 0)", "distance_to_the_next_conduction_band_eV": 0.03, "hole_mass_mₑ": 3.1, "hole_masses_by_direction_mₑ": {"along a": 1.1, "along c": "over 50", "along b": "over 50"}, "hole_density_of_states_mass_mₑ": 7.8, "effective_density_of_valence_states_at_300_K_per_cm3": 5.5e+20, "valence_top_at": "zone-boundary point k = (0.5, 0, 0.5)", "distance_to_the_next_valence_band_eV": 0.33}, "ground_state": {"method": "r²SCAN", "program": "dft", "energy_above_hull_meV_per_atom": 30, "magnetic_order": "none"}, "notes_on_the_results": {"notes": ["Electrons, whose edge lies at the zone-boundary point k = (0, 1, 0): 0.59 mₑ along c, 1.28 along a and 610 along b, with a harmonic mean of 1.21. Their density-of-states mass, with all bands and valleys, is 2.59 mₑ. At the edge's own wavevector, the next band lies 0.06 eV higher. Among the states within 0.1 eV of the edge, that vertical distance falls to about 0.03 eV.", "Holes, whose edge lies at the zone-boundary point k = (0.5, 0, 0.5): 1.07 mₑ along a, 51 along c and 720 along b, with a harmonic mean of 3.14. Their density-of-states mass, with all bands and valleys, is 7.79 mₑ. At the edge's own wavevector, the next band lies 0.40 eV lower. Among the states within 0.1 eV of the edge, that vertical distance falls to about 0.33 eV."]}, "run_times": {"this_property": ["r²SCAN single point with band energies, 2 runs (12 atoms, 64 k-points): 21 s (bands at 2 k-points) and 37 s (bands at 73 k-points) on 4 vCPUs (Intel Xeon).", "r²SCAN single point with band energies, 4 runs (12 atoms, 64 k-points): from 16 s to 30 s (both of those: bands at 320 k-points) on 16 vCPUs, summing to 93 s.", "BoltzTraP2, band interpolation and Boltzmann transport (12 atoms, 6 bands, 578 irreducible k-points): 7 s on 4 vCPUs (AMD EPYC).", "Together these used 29 vCPU-minutes."]}}